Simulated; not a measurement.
{"formula": "BaAgSb2", "space_group": "P4/nmm", "property": "plasma frequency and Fermi velocity", "method": {"name": "r²SCAN+rVV10", "program": "The DFT code and BoltzTraP2 26.3.1", "known_error": "In our tests on 28 metals, its plasma frequencies missed the measured ones by 13% in the median and were mostly too high, most of all in the magnets Fe and FeSn, at 1.7 and 2.6 times the measured."}, "notes": ["BoltzTraP2 interpolated the bands from 9900 irreducible k-points. The sums over the Fermi surface are at 300 K, without spin–orbit coupling. The plasma frequency is Drude's, unscreened. All electrons are taken to have one mean free path λ, which isn't calculated. Correlations that make electrons heavier are left out."], "caution": "Some of these results are doubtful; see the notes after them.", "structure": {"origin_choice": 2, "cell": {"a": 4.455, "c": 12.29}, "sites": [["Ba", "2c", 0.25, 0.25, 0.2618], ["Ag", "2a", 0.75, 0.25, 0], ["Sb", "2b", 0.75, 0.25, 0.5], ["Sb", "2c", 0.25, 0.25, 0.8616]], "relaxed_in": "r²SCAN+rVV10", "starting_structure": "a calculated one from the Alexandria database"}, "values": {"plasma_frequency_eV": 3.7, "rms_fermi_velocity_1e5_m_per_s": 4.5, "resistivity_times_mean_free_path_1e-16_ohm_m2": 19.8, "lowest_plasma_frequency_eV": 1.03, "highest_plasma_frequency_eV": 4.47, "resistivity_times_mean_free_path_along_best_axis_1e-16_ohm_m2": 13.9, "resistivity_times_mean_free_path_along_worst_axis_1e-16_ohm_m2": 142}, "ground_state": {"method": "r²SCAN+rVV10", "program": "dft", "energy_above_hull_meV_per_atom": 87, "magnetic_order": "none"}, "notes_on_the_results": {"notes": ["The plasma frequency is 4.47 eV in the ab plane and 1.03 along c, with a root mean square of 3.70. On their own k-mesh, these sums have 0.79 states per eV and atom at the Fermi level.", "The resistivity times λ is 13.9 × 10⁻¹⁶ Ω m² in the ab plane and 142 along c, with a harmonic mean of 19.8.", "These figures aren't quite converged: between the two densest k-meshes that were used, the lowest, the middle and the highest plasma frequency differ by 0.01, 0.14 and 0.14 eV, and their root mean square by 3%."]}, "run_times": {"this_property": ["r²SCAN+rVV10 single point with band energies (8 atoms, 196 k-points, bands at 44 k-points): 21 s on 4 vCPUs (Intel Xeon).", "r²SCAN+rVV10 single point with band energies, 19 runs (8 atoms, 196 k-points): from 7 s (bands at 98 k-points) to 2.2 min (bands at 1,650 k-points) on 16 vCPUs, summing to 11 min.", "BoltzTraP2, band interpolation and Boltzmann transport, 5 runs (8 atoms): from 5 s (8 bands, 44 irreducible k-points) to 17 s (8 bands, 1,397 irreducible k-points) on 4 vCPUs (AMD EPYC), summing to 46 s.", "BoltzTraP2, band interpolation and Boltzmann transport, 2 runs (8 atoms, 8 bands): 71 s (3,696 irreducible k-points) and 8.6 min (9,900 irreducible k-points) on 32 vCPUs.", "Together these used 8.1 vCPU-hours."]}}